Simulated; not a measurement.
{"formula": "La4Rh3", "space_group": "I-43d", "property": "dilute substitutional solute", "of": {"solute": "Al"}, "method": {"name": "r²SCAN supercell, relaxed in a fixed cell and corrected for its strain", "program": "dft", "known_error": "In pure non-magnetic metals, plain r²SCAN missed 22 measured heats of solution by 0.13 eV on average and up to 0.5, 32 changes of volume by 0.6 Å³ and up to 3.8, with transition metals' the worst, and 18 bindings with a vacancy by 0.07 eV and up to 0.2, and all three heats at saturation were 0.3 to 0.7 eV too high; no compound was checked."}, "notes": ["One atom of Al took the place of one of La or Rh in a supercell of 56 atoms that repeats every 12.7 Å, and the atoms were relaxed in the fixed cell. Each of two unlike sites was calculated."], "values": {"replaces": "La", "heat_of_solution_from_its_element_eV": -0.08, "chemical_potential_of_the_replaced_atom_for_that_heat_from_its_element_eV": -0.28, "heat_of_solution_at_saturation_eV": 0.91, "change_of_volume_Å3_per_solute_atom": -14.3}, "structure": {"cell": {"a": 8.989}, "sites": [["La", "16c", 0.0535, 0.0535, 0.0535], ["Rh", "12a", 0.375, 0, 0.25]], "relaxed_in": "r²SCAN", "starting_structure": "a measured one from the Crystallography Open Database"}, "ground_state": {"method": "r²SCAN", "program": "dft", "energy_above_hull_meV_per_atom": 0, "magnetic_order": "none"}, "notes_on_the_results": {"notes": ["Its heat of solution on La is −0.08 eV, counted from fcc Al (space group Fm-3m), so dissolving it gives off heat. That is for the growth of the host that favours the solute most, with a chemical potential, counted from the element at 0 K, of −0.28 eV for La, in equilibrium with solid LaRh from Alexandria. The heat would be 0.08 eV on Rh, in the growth that favours each. So those differences needn't be site preferences. The Al prefers the site of La to that of Rh by 0.26 eV where the host is grown poorest in La, and the site of La to that of Rh by 0.09 eV where it is poorest in Rh. At saturation the heat on La is 0.91 eV, with chemical potentials, counted from the elements at 0 K, of −0.96 eV for Al and −0.26 eV for La, in equilibrium with solid RhAl from the Materials Project and solid LaRhAl from the Materials Project. The higher the heat at saturation, the less dissolves.", "With the Al on La, relaxing moves the nearest atoms: 3 Rh by 0.53 Å inwards. The Al ends 0.35 Å off the site, and as nearest neighbours has 6 Rh at 2.54 to 2.59 Å. By the cell's stress and the host's bulk modulus, each atom of Al would shrink the crystal by 14.3 Å³, or 55% of a mean atom's volume. For the fixed cell's strain, 0.02 eV has been taken off its energy there. This state has no moments, and no run started with one on the solute.", "On Rh the Al would change the volume by +10.4 Å³, and has 8 La at 3.09 to 3.41 Å.", "No site between the atoms was calculated. Each cell was relaxed again after the Al had been pushed 0.3 Å off its place, so that no symmetry could hold it. That gained no more than 0.02 eV. A lower form may still have been missed. Zero-point motion and the entropy of vibrations are left out."]}, "run_times": {"this_property": ["Choice of a supercell: 3 s on 16 vCPUs (AMD EPYC).", "r²SCAN single point, 3 runs (14 atoms, 500 k-points): 41 to 45 s each on 4 vCPUs (AMD EPYC), summing to 2.1 min.", "r²SCAN single point, 4 runs (56 atoms): from 72 s (16 k-points, spin-polarised) to 3.5 min (5×5×5 k-mesh) on 16 vCPUs (AMD EPYC), summing to 8.3 min.", "r²SCAN relaxation in a fixed cell, 6 runs (56 atoms, 16 k-points): from 40 s (3 steps) to 2.6 min (6 steps) on 16 vCPUs (AMD EPYC), summing to 8.5 min.", "Together these used 4.6 vCPU-hours.", "Its runs, timed or not, include those on the perfect crystal, but not any shared ones behind its elements' energies and its competing phases."]}}